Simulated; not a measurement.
{"step": "H2O* → OH* + H*", "face": "NiSi(111)", "about": "Part of a network of reactions for the thermal atomic layer deposition of NiSi on itself. The slab was cut from the crystal at rev-vdW-DF2's lattice (a = 5.156, b = 3.364, c = 5.600 Å), and is 8.2 Å thick, with its lowest 57% of atoms held and Ni and Si outermost. In rev-vdW-DF2 it had the lowest surface energy, by only 1 to 3%, of 39 endings of 9 low-index faces that aren't polar, each in its smallest cell, at chemical potentials midway between those of the film's equilibria with its two neighbouring solids. In rev-vdW-DF2's tests of this slab with Cl, CO and an adatom, a finer k-mesh than the energies' moved an energy of adsorption by up to 0.01 eV (0.8%), a wider cell (where the site was the same) by 0.009 eV (0.7%), and more held layers by 0.03 eV (2.3%), where the percentages are of those energies' mean size.", "method": "Plane-wave PAW DFT in our DFT code. rev-vdW-DF2 made the structures and vibrations, from starts that learned potentials proposed, and r²SCAN+rVV10, optB88-vdW and RPBE are single points on those structures. optB88-vdW is close kin to rev-vdW-DF2, so their agreement shows little, and RPBE has no dispersion, so it binds large fragments too weakly. A star marks what is adsorbed. Each fragment is alone in its cell on a clean face, where a film that grows is crowded and rough. Energies are electronic, with no zero-point energy unless they say so. The slab is Ni42Si48, with its lowest 51 atoms held, in a cell of 1.16 nm² by 22.5 Å, with a dipole correction. Its k-mesh is 2×2 shifted for structures and 3×3 shifted for energies, which are extrapolated from a Gaussian smearing of 0.2 eV. Each energy had a search for lower electronic states. rev-vdW-DF2's also tested for a magnet, and the other methods have spin only where it found one. Wavenumbers are with the slab held still, so by the reduced mass the stretch of a bond to one of its atoms is too low, by up to about half where that atom is much the lighter. Reactants and products are each at their lowest found, and apart, from runs that aren't among those timed here. Free molecules and solids were relaxed in rev-vdW-DF2 too, in cells and meshes of their own, and each method has one cutoff for them and the slab. Atoms count as bonded within 1.22 times the sum of their covalent radii plus 0.1 Å, and hollows of different stacking aren't told apart.", "search": "The learned potential PET-MAD began 18 scans and 40 guesses with the bonds half made, and refined the lowest, which it also tried at 24 other places. Another learned potential climbed from 32 copies of the lowest tops. DFT tried 3 of the lowest paths, and a lower one may exist. Moves between sites and conformers are taken to be faster than the step. One calculator jumped between all these structures, which is the likely cause of any warning on its trajectory's energy.", "known_errors": ["Against 15 barriers of small molecules on Ru, Rh, Ir and NiAl, derived from measurements (three are those of functionals that match molecular beams, one of them RPBE), the mean absolute error was 0.41 eV (46% of the mean size) in rev-vdW-DF2, 0.50 (55%) in r²SCAN+rVV10, 0.35 (39%) in optB88-vdW and 0.16 (18%) in RPBE. On average rev-vdW-DF2 put the 7 from the gas 0.56 eV (77%) too low, the 5 splittings on the surface 0.29 eV (31%) too low and the 3 recombinations 0.28 eV (22%) too high. In rev-vdW-DF2, 29 differences between them of over 0.2 eV (0.87 on average) were 58% off, and 86% had the right sign. So rev-vdW-DF2 missed our pass mark (0.2 eV and 25%, with differences under 50% off and 85% right in sign). RPBE met it. Trends between faces are barely tested. No measured case had a halogen, a precursor or a large ligand, or was on Mo or a silicide.", "A random 162 steps were searched again on PET-MAD alone, about three times as hard and from another seed. In rev-vdW-DF2 its top was over 0.1 eV lower (about 14% of a typical barrier) in 24, and that much higher in 11. Only 10 of the lower ones were converged saddles that lead to the products, and those were at most 0.5 eV lower.", "As a test of the program alone, VASP made r²SCAN+rVV10 single points on the same structures for 1099 steps of smaller fragments without spin. Its barriers differed from our DFT code's by a mean 0.004 eV (0.6% of their mean size), and by at most 0.03."], "outcome": "The top is a saddle that was converged on DFT's forces, with a negative curvature along its mode. DFT relaxations from its two sides gave the structures before and after it. Those could stop at 0.05 eV/Å, so either may be a shelf and no true minimum.", "top_above_the_reactants_eV": {"rev-vdW-DF2": 0.28, "r²SCAN+rVV10": 0.31, "optB88-vdW": 0.28, "RPBE": 0.34, "range": "0.06 eV, 20% of their mean size (0.03 eV without RPBE)"}, "top_above_the_free_molecule_eV": {"rev-vdW-DF2": -0.31, "r²SCAN+rVV10": -0.47, "optB88-vdW": -0.28, "RPBE": 0.13, "range": "0.60 eV, 202% of their mean size (0.19 eV without RPBE)", "signs": "differ, but only by RPBE's"}, "reaction_energy_eV": {"rev-vdW-DF2": -1.4, "r²SCAN+rVV10": -1.52, "optB88-vdW": -1.5, "RPBE": -1.41, "range": "0.12 eV, 8% of their mean size (0.12 eV without RPBE)", "signs": "agree"}, "rates": {"about": "By transition-state theory, at kT/h over the highest in free energy of the top and the two sides, with no tunnelling, diffusion or count of equivalent paths. Where two fragments meet, a constant is per site, and is to be multiplied by both coverages. The adsorbate's atoms vibrate harmonically on a rigid slab, with imaginary modes and those under 50 cm⁻¹ raised to that, which understates the entropy of what is loosely bound.", "°C": [200, 300, 400], "forward": {"rev-vdW-DF2_zero_point_change_to_the_top_eV": -0.16, "rev-vdW-DF2_prefactor_over_the_top_at_300_°C_per_s": "1.4e+12", "log10_rate_constant_per_s": {"rev-vdW-DF2": [10.8, 11.0, 11.2], "r²SCAN+rVV10": [10.5, 10.8, 11.0], "optB88-vdW": [10.8, 11.1, 11.2], "RPBE": [10.2, 10.5, 10.8], "range": [0.6, 0.6, 0.4], "range_without_RPBE": [0.3, 0.3, 0.2]}}, "backward": {"rev-vdW-DF2_zero_point_change_to_the_top_eV": -0.05, "rev-vdW-DF2_prefactor_over_the_top_at_300_°C_per_s": "2.3e+12", "log10_rate_constant_per_s": {"rev-vdW-DF2": [-5.0, -2.0, 0.2], "r²SCAN+rVV10": [-6.6, -3.3, -1.0], "optB88-vdW": [-6.1, -2.9, -0.6], "RPBE": [-5.7, -2.6, -0.4], "range": [1.6, 1.3, 1.2], "range_without_RPBE": [1.6, 1.3, 1.2]}}, "from_the_gas": {"about": "Of an ideal gas that is trapped at every collision, and then either leaves or takes this step, on 15 sites a nm².", "collisions_per_site_and_s_at_10_Pa": [19000.0, 17000.0, 16000.0], "log10_chance_per_collision": {"rev-vdW-DF2": [0.0, -0.2, -0.4], "r²SCAN+rVV10": [0.0, 0.0, 0.0], "optB88-vdW": [-0.1, -0.3, -0.5], "RPBE": [-3.8, -3.7, -3.5], "range": [3.8, 3.7, 3.5], "range_without_RPBE": [0.1, 0.3, 0.5]}}}, "in_rev-vdW-DF2": {"apart": {"H2O*": "O to 1 Si", "H*": "H to 1 Si", "OH*": "O to 1 Si"}, "along_the_path": {"before": {"eV_against_the_top_on_the_structures_mesh": -0.25, "parting_O1–H3_Å": 0.99, "bonded": "O to 1 Si"}, "top": {"eV_against_the_top_on_the_structures_mesh": 0.0, "parting_O1–H3_Å": 1.25, "bonded": "O to 1 Si; H to 1 Si"}, "after": {"eV_against_the_top_on_the_structures_mesh": -1.01, "parting_O1–H3_Å": 2.55, "bonded": "O to 1 Si; H to 1 Si"}}, "at_the_top": {"bonds_to_the_slab_Å": {"O1–Si(s)": [1.81], "H3–Si(s)": [1.86]}, "own_bonds_Å": {"O1–H2": 0.98, "O1–H3": 1.25}, "bader_charge_e": -0.41, "bader_charges_e": {"O1": -1.25, "H2": 0.58, "H3": 0.26}, "work_function_eV": {"clean": 4.92, "with_it": 4.63}, "largest_move_of_a_slab_atom_Å": 0.15, "wavenumbers_cm-1": "1305i 142 296 407 485 762 945 1215 3567", "structure_Å": "O1 0.00 0.00 1.53; H2 -0.09 0.91 1.88; H3 -1.14 -0.35 1.15; Si(s) 0.86 -0.04 -0.07; Si(s) -2.35 -0.91 -0.15"}}, "notes": ["No barrier was sought between the gas and its adsorbed state."], "run_times": ["a search for a fragment's poses with the learned potential PET-MAD (93 atoms): 289 s on 16 vCPUs (AMD EPYC).", "a search for a step's saddles with the learned potential PET-MAD (93 atoms): 985 s on 16 vCPUs (AMD EPYC).", "rev-vdW-DF2 search for a saddle and its ends in our DFT code, with the learned potential PET-MAD choosing the steps (93 atoms): 703 s on 16 vCPUs (AMD EPYC).", "rev-vdW-DF2 relaxation of a slab in our DFT code (90 atoms): 40 s on 16 vCPUs (AMD EPYC).", "rev-vdW-DF2 single point on a slab in our DFT code, with a search for lower electronic states, 3 runs (90 to 93 atoms): 17 to 297 s each on 16 vCPUs (AMD EPYC).", "r²SCAN+rVV10 single point on a slab in our DFT code, with a search for lower electronic states, 2 runs (90 to 93 atoms): 106 to 213 s each on 16 vCPUs (AMD EPYC).", "optB88-vdW single point on a slab in our DFT code, with a search for lower electronic states, 2 runs (90 to 93 atoms): 37 to 60 s each on 16 vCPUs (AMD EPYC).", "RPBE single point on a slab in our DFT code, with a search for lower electronic states, 2 runs (90 to 93 atoms): 27 to 66 s each on 16 vCPUs (AMD EPYC).", "searches for saddles and their ends with a learned potential, and not DFT (93 atoms): 17 s on one shared H100.", "rev-vdW-DF2 force constants of an adsorbate by finite differences in our DFT code (93 atoms): 358 s on 16 vCPUs (AMD EPYC)."]}